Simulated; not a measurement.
{"formula": "RbInS2", "space_group": "I4/mcm", "property": "Bader charges", "method": {"name": "r²SCAN+rVV10, with Bader's analysis of the density", "program": "our DFT code", "known_error": "In our tests on over 100 crystals, our DFT code's and VASP's mean charges of an element differed by 0.01 e in the median, and by about 0.3 e at most, in perchlorates, where our DFT code's match a calculation with all the electrons."}, "notes": ["A Bader charge is not an oxidation state: in a salt it's usually smaller, and in an alloy it also counts how the atoms share the space.", "Our own script averages the atoms' charges, and gives any maximum of the density on a bond between two like atoms of a non-metal or metalloid to those atoms.", "The remaining notes are on the crystal's structure and ground state.", "The gap in r²SCAN+rVV10 is typically 20 to 30% too narrow, by our tests."], "caution": "The crystal's structure or ground state is in some doubt; see the notes after the results.", "values": {"mean_charges_e": {"Rb": 0.81, "In": 1.31, "S": -1.06}, "mean_basin_volumes_Å3": {"Rb": 24.7, "In": 18.6, "S": 31.9}}, "structure": {"cell": {"a": 7.966, "c": 6.753}, "sites": [["Rb", "4a", 0, 0, 0.25], ["In", "4b", 0, 0.5, 0.25], ["S", "8h", 0.1635, 0.6635, 0]], "relaxed_in": "r²SCAN+rVV10", "starting_structure": "a calculated one from the Materials Cloud three-dimensional crystals database, as copied in the data set Massive Atomic Diversity"}, "ground_state": {"method": "r²SCAN+rVV10", "program": "our DFT code", "energy_above_hull_meV_per_atom": 24, "magnetic_order": "none"}, "notes_on_the_results": {"notes": ["The remaining notes are on the crystal's structure and ground state.", "The crystal lies 24 meV per atom above another structure of this formula, a measured one (COD 1535651) in space group C2/c."]}, "run_times": {"this_property": ["Our DFT code, r²SCAN+rVV10 single point with Bader charges (8 atoms, 192 k-points): 11 s on 4 vCPUs (AMD EPYC)."]}}